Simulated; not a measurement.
{"material": "amorphous SiO₂/largely crystalline HfO₂ with an oxide layer of 75% Pb and 25% V", "family": "dipole layers between amorphous silica and largely crystalline hafnia", "design": {"dopant": "Pb", "codopant": "V", "share": 25}, "added_cations_1e14_per_cm2": {"Pb": 5.44, "V": 1.81}, "method": "Learned potentials made this structure. NEP89 quenched the two films, and PET-MAD relaxed them, and then, with every mass set to 25 u, melted the middle of the stack at 5000 K, held it at 3200 K for 4.5 ps, cooled it to 1400 K in 9 ps and then to 100 K, and relaxed it. r²SCAN at 500 eV (PAW, Γ point, dipole correction) then relaxed it for up to 12 steps, towards 0.12 eV/Å. Atoms tagged 0 stayed where the potentials put them, and those tagged 2 moved as one body. The undoped stacks' and crystalline oxides' values were calculated beforehand in the DFT code, with the same PAW files. A threshold shift is the vacuum step of a blank, which is the same stack with a layer of HfO₂, less this stack's.", "check_against_measurements": "This method missed its check: for six elements, differences between mean shifts were 0.32 V off, where 0.25 was allowed and predicting no change gives 0.44. That supports a large change's direction, and not its size. The other quantities are unchecked. No measured shift was compared for Pb. No measured shift was compared for V.", "limits": "There is no silicon channel, gate metal or fixed charge, and the layer was put at the interface by hand. The potentials have no explicit long-range electrostatics. PET-MAD's energies favour large dipoles more than r²SCAN's do, so it probably exaggerates differences between layers. The slab's free faces can set its gap. The melt's height is fixed by an assumed volume for each oxide, which the added thickness mostly repeats.", "note": "This is one small glass. Its step scatters from glass to glass by 0.6 to 1.2 V, depending on the layer, so only the mean of many is a prediction. A state's shares are as the DFT code divides it among the atoms, and another division would give other shares.", "zero_of_the_shifts": "The blank only adds HfO₂ to HfO₂, which should shift nothing, yet its vacuum step lies 0.26 ± 0.05 V from that of the stack with no layer, for an unknown cause. So the zero of these shifts is unsure by about that much, and those from the blank were mostly more negative than the measured ones.", "threshold_shift_of_all_cells_V": {"mean": -0.784, "standard_error": 0.07, "cells": 127, "mean_from_the_stack_with_no_layer": -0.523}, "r2SCAN": {"vacuum_step_hafnia_less_silica_eV": -1.111, "slab_gap_eV": 1.977, "highest_filled_state_shares": {"O": 0.72, "Si": 0.0, "Hf": 0.03, "Pb": 0.24, "V": 0.01}, "lowest_empty_state_shares": {"O": 0.27, "Si": 0.0, "Hf": 0.02, "Pb": 0.04, "V": 0.68}, "threshold_shift_V": -0.481, "largest_force_left_eV_per_angstrom": 0.082, "dopants": {"Pb": {"effective_coordination_number": 4.22, "oxygen_bond_angstrom": 2.392, "share_of_its_oxygens_on_Si": 0.04, "share_of_its_oxygens_on_Hf": 0.84}, "V": {"effective_coordination_number": 4.04, "oxygen_bond_angstrom": 1.743, "share_of_its_oxygens_on_Si": 0.0, "share_of_its_oxygens_on_Hf": 0.67}}, "Si_O_Si_bridges": 47, "oxygens_on_one_Si": 2, "O_O_bonds": 0}, "structure_from_the_learned_potentials": {"cell_angstrom": [10.5, 10.5, 30.0], "elements": "O O O Si O O Si O O Si Si Si O O Si Si O Si O Si O Si Si Si O O Si O Si O O O Si Si O O Si O O Si O O Si O O O O O O O O O O Si O Si Si O O Si O O O O O O O O Si O O O O O O O Hf Hf Hf Hf Hf Hf O Hf O Hf O O O O Hf O Hf O O O Hf O O Hf O O O O O O Hf Hf O O O O Hf Hf O O O O O O O O O O Hf O O O O O Hf Hf Hf Hf O Hf O Hf O O O O O Hf O O Pb O Pb Pb Pb V V O O Pb O O O O O Pb O", "tags": "1001000010000011101111011111001000101000010000101111001100011000011101012112222121111112122211222211221111112121212121112122212122112222121212211111111111111111111", "positions_angstrom": [[1.359, 10.285, 12.861], [1.394, 6.51, 7.602], [8.62, 4.161, 5.344], [0.406, 6.558, 11.196], [8.257, 10.079, 8.884], [5.277, 7.773, 5.816], [3.845, 8.242, 6.384], [9.301, 0.424, 6.782], [5.026, 8.369, 10.313], [4.896, 7.31, 9.094], [1.675, 0.043, 8.97], [8.517, 4.153, 8.472], [9.757, 8.275, 7.516], [2.667, 0.768, 7.933], [8.399, 9.954, 10.55], [7.009, 2.245, 11.23], [5.663, 2.359, 12.15], [6.628, 7.547, 6.67], [4.234, 5.96, 9.759], [2.63, 0.23, 12.002], [4.044, 2.234, 10.087], [7.27, 7.571, 12.426], [4.367, 3.67, 6.387], [4.539, 8.328, 11.878], [9.937, 9.971, 11.086], [9.802, 5.491, 11.84], [8.318, 4.97, 11.37], [9.603, 9.535, 13.764], [2.022, 5.938, 6.219], [6.277, 7.185, 8.237], [7.862, 8.553, 11.249], [3.202, 4.806, 6.252], [3.911, 0.792, 6.922], [8.727, 9.536, 7.433], [6.541, 2.595, 9.704], [3.847, 7.892, 7.988], [0.048, 9.381, 12.513], [3.892, 2.138, 5.964], [4.679, 3.568, 7.976], [0.535, 7.675, 8.322], [0.061, 2.708, 6.513], [6.582, 2.318, 16.285], [7.195, 4.681, 6.014], [7.486, 8.92, 6.602], [1.434, 8.998, 8.566], [0.747, 5.16, 5.502], [7.929, 7.363, 13.888], [3.81, 9.864, 6.141], [10.478, 7.089, 9.734], [7.637, 0.754, 11.21], [5.834, 8.19, 12.808], [3.085, 1.745, 12.428], [7.202, 4.192, 7.552], [10.064, 4.243, 6.164], [8.032, 3.412, 11.798], [3.385, 5.7, 11.142], [5.148, 2.332, 8.905], [7.341, 6.294, 5.953], [0.371, 0.977, 8.768], [4.146, 2.688, 11.64], [2.254, 0.13, 10.446], [2.702, 7.331, 5.63], [9.688, 4.899, 7.615], [8.979, 2.593, 8.589], [5.714, 4.137, 5.536], [0.521, 7.817, 12.208], [1.766, 5.687, 11.011], [8.292, 4.999, 9.781], [9.943, 1.676, 7.637], [3.664, 6.981, 12.087], [5.21, 1.019, 7.918], [3.841, 9.706, 12.276], [10.013, 0.9, 24.656], [1.561, 9.752, 18.906], [4.766, 1.702, 18.91], [1.264, 3.293, 22.64], [3.016, 4.71, 23.121], [1.264, 2.048, 24.228], [8.27, 7.292, 24.231], [8.436, 8.548, 20.545], [6.516, 4.711, 23.12], [6.458, 5.487, 19.183], [7.885, 1.791, 18.643], [6.45, 0.46, 19.339], [10.076, 1.919, 20.273], [3.054, 0.552, 19.339], [3.022, 4.502, 20.946], [8.275, 8.542, 22.648], [4.966, 6.859, 19.406], [1.266, 5.821, 22.841], [10.017, 9.956, 23.134], [1.267, 8.542, 22.648], [1.239, 3.151, 20.471], [1.632, 1.968, 18.598], [10.02, 8.589, 24.61], [3.015, 8.59, 24.604], [8.265, 2.045, 24.226], [3.013, 3.343, 24.596], [3.043, 9.78, 21.004], [7.997, 3.277, 17.113], [10.014, 3.341, 24.601], [4.764, 0.572, 22.837], [10.089, 9.736, 20.993], [3.603, 6.143, 17.109], [3.523, 7.731, 14.947], [4.664, 4.33, 18.922], [4.63, 8.447, 20.565], [3.113, 5.829, 19.274], [4.767, 5.825, 22.833], [8.021, 9.686, 18.952], [6.513, 3.342, 24.592], [2.936, 7.245, 20.778], [3.013, 9.959, 23.13], [7.498, 6.218, 15.587], [3.02, 6.148, 24.649], [6.417, 4.443, 20.951], [8.267, 0.568, 22.842], [7.649, 6.932, 19.705], [10.097, 7.32, 20.458], [2.964, 1.944, 20.799], [3.015, 0.902, 24.652], [7.197, 6.034, 11.848], [1.263, 0.57, 22.843], [4.762, 3.298, 22.637], [6.515, 9.959, 23.129], [8.888, 7.33, 16.406], [6.517, 6.148, 24.648], [6.764, 5.024, 17.187], [8.271, 3.293, 22.64], [8.268, 5.821, 22.837], [8.366, 2.937, 20.534], [4.737, 3.053, 20.519], [4.764, 2.048, 24.222], [4.768, 7.294, 24.227], [10.016, 6.146, 24.653], [10.017, 4.708, 23.125], [6.529, 1.837, 20.819], [1.267, 7.293, 24.232], [0.945, 4.861, 16.309], [6.518, 8.59, 24.601], [6.467, 9.528, 20.982], [4.766, 8.547, 22.645], [6.513, 0.902, 24.65], [1.27, 8.43, 20.42], [10.052, 2.667, 16.86], [5.388, 5.562, 14.924], [8.238, 9.29, 15.432], [6.062, 7.666, 16.259], [1.498, 7.18, 16.362], [9.907, 5.928, 18.781], [10.013, 0.455, 18.485], [1.192, 3.243, 17.232], [4.611, 6.837, 15.808], [8.566, 4.461, 15.386], [8.166, 4.207, 19.012], [4.752, 3.534, 16.38], [1.582, 7.091, 18.68], [4.706, 9.738, 19.017], [1.555, 4.374, 18.797], [3.807, 4.269, 11.788], [10.049, 4.344, 20.977], [10.475, 3.904, 14.501], [2.166, 2.573, 16.121]]}, "structure_after_r2SCAN": {"cell_angstrom": [10.5, 10.5, 30.0], "elements": "O O O Si O O Si O O Si Si Si O O Si Si O Si O Si O Si Si Si O O Si O Si O O O Si Si O O Si O O Si O O Si O O O O O O O O O O Si O Si Si O O Si O O O O O O O O Si O O O O O O O Hf Hf Hf Hf Hf Hf O Hf O Hf O O O O Hf O Hf O O O Hf O O Hf O O O O O O Hf Hf O O O O Hf Hf O O O O O O O O O O Hf O O O O O Hf Hf Hf Hf O Hf O Hf O O O O O Hf O O Pb O Pb Pb Pb V V O O Pb O O O O O Pb O", "tags": "1001000010000011101111011111001000101000010000101111001100011000011101012112222121111112122211222211221111112121212121112122212122112222121212211111111111111111111", "positions_angstrom": [[1.41, 10.259, 12.86], [1.394, 6.51, 7.602], [8.62, 4.161, 5.344], [0.406, 6.604, 11.219], [8.257, 10.079, 8.884], [5.277, 7.773, 5.816], [3.845, 8.242, 6.384], [9.301, 0.424, 6.782], [5.042, 8.365, 10.313], [4.896, 7.31, 9.094], [1.675, 0.043, 8.97], [8.517, 4.153, 8.472], [9.757, 8.275, 7.516], [2.667, 0.768, 7.933], [8.437, 9.987, 10.524], [7.023, 2.252, 11.221], [5.674, 2.36, 12.138], [6.628, 7.547, 6.67], [4.224, 5.973, 9.777], [2.676, 0.202, 11.993], [4.042, 2.247, 10.08], [7.408, 7.586, 12.312], [4.367, 3.67, 6.387], [4.657, 8.335, 11.908], [9.98, 10.032, 11.043], [9.82, 5.502, 11.813], [8.331, 4.978, 11.356], [9.536, 9.752, 13.677], [2.022, 5.938, 6.219], [6.277, 7.185, 8.237], [7.94, 8.537, 11.095], [3.202, 4.806, 6.252], [3.911, 0.792, 6.922], [8.727, 9.536, 7.433], [6.541, 2.599, 9.696], [3.847, 7.892, 7.988], [0.034, 9.458, 12.496], [3.892, 2.138, 5.964], [4.679, 3.568, 7.976], [0.535, 7.675, 8.322], [0.061, 2.708, 6.513], [7.366, 2.615, 16.086], [7.195, 4.681, 6.014], [7.486, 8.92, 6.602], [1.434, 8.998, 8.566], [0.747, 5.16, 5.502], [8.325, 7.38, 13.598], [3.81, 9.864, 6.141], [10.507, 7.086, 9.736], [7.646, 0.761, 11.197], [6.014, 8.258, 12.76], [3.102, 1.727, 12.408], [7.202, 4.192, 7.552], [10.064, 4.243, 6.164], [8.035, 3.425, 11.776], [3.432, 5.728, 11.192], [5.148, 2.332, 8.905], [7.341, 6.294, 5.953], [0.371, 0.977, 8.768], [4.156, 2.685, 11.634], [2.286, 0.102, 10.439], [2.702, 7.331, 5.63], [9.688, 4.899, 7.615], [8.979, 2.593, 8.589], [5.714, 4.137, 5.536], [0.476, 7.873, 12.221], [1.809, 5.783, 11.122], [8.313, 5.005, 9.768], [9.943, 1.676, 7.637], [3.82, 6.962, 12.17], [5.21, 1.019, 7.918], [3.904, 9.698, 12.277], [10.829, 1.243, 24.422], [2.388, 10.091, 18.674], [5.589, 2.043, 18.684], [2.08, 3.636, 22.406], [3.832, 5.054, 22.887], [2.08, 2.391, 23.994], [9.086, 7.636, 23.997], [9.242, 8.88, 20.315], [7.332, 5.055, 22.887], [7.262, 5.817, 18.965], [8.705, 2.11, 18.441], [7.259, 0.798, 19.116], [10.893, 2.265, 20.054], [3.878, 0.881, 19.101], [3.83, 4.835, 20.732], [9.091, 8.885, 22.414], [5.78, 7.19, 19.202], [2.082, 6.164, 22.607], [10.833, 10.3, 22.9], [2.083, 8.886, 22.414], [2.057, 3.482, 20.243], [2.442, 2.301, 18.353], [10.836, 8.932, 24.376], [3.831, 8.934, 24.37], [9.081, 2.389, 23.992], [3.83, 3.686, 24.362], [3.866, 10.126, 20.77], [8.784, 3.581, 16.888], [10.83, 3.685, 24.367], [5.581, 0.916, 22.603], [10.89, 10.09, 20.732], [4.371, 6.463, 16.952], [4.22, 8.124, 14.89], [5.47, 4.66, 18.721], [5.444, 8.788, 20.334], [3.922, 6.167, 19.081], [5.583, 6.168, 22.599], [8.808, 9.99, 18.699], [7.329, 3.685, 24.358], [3.758, 7.589, 20.577], [3.829, 10.302, 22.896], [8.227, 6.496, 15.375], [3.836, 6.491, 24.415], [7.243, 4.778, 20.725], [9.083, 0.912, 22.608], [8.47, 7.25, 19.489], [10.91, 7.661, 20.272], [3.776, 2.276, 20.562], [3.831, 1.246, 24.418], [7.191, 6.049, 11.761], [2.079, 0.914, 22.609], [5.579, 3.642, 22.404], [7.331, 10.303, 22.895], [9.571, 7.673, 16.157], [7.333, 6.492, 24.414], [7.496, 5.301, 16.971], [9.087, 3.636, 22.406], [9.084, 6.165, 22.603], [9.168, 3.272, 20.305], [5.55, 3.379, 20.303], [5.58, 2.391, 23.988], [5.584, 7.638, 23.993], [10.832, 6.49, 24.419], [10.833, 5.051, 22.892], [7.34, 2.164, 20.61], [2.083, 7.637, 23.998], [1.75, 5.188, 16.087], [7.334, 8.934, 24.367], [7.284, 9.872, 20.753], [5.582, 8.89, 22.411], [7.329, 1.245, 24.416], [2.086, 8.765, 20.195], [10.853, 3.01, 16.647], [6.055, 5.916, 14.773], [8.668, 9.666, 15.699], [6.812, 8.021, 16.121], [2.218, 7.511, 16.192], [10.717, 6.22, 18.631], [10.856, 0.794, 18.269], [2.002, 3.571, 17.001], [5.342, 7.198, 15.675], [9.334, 4.775, 15.199], [8.959, 4.527, 18.771], [5.535, 3.861, 16.233], [2.384, 7.428, 18.501], [5.52, 10.062, 18.777], [2.37, 4.706, 18.574], [3.808, 4.266, 11.807], [10.863, 4.702, 20.723], [11.247, 4.204, 14.303], [2.953, 2.905, 15.872]]}, "run_times": ["melt and quench of 2 cells with the learned potential PET-MAD, 64 runs (163 atoms): 3,244 to 5,828 s each on 4 vCPUs (AMD EPYC, Intel Xeon).", "r²SCAN relaxation, 127 runs (163 atoms): 108 to 819 s each on 16 vCPUs (AMD EPYC, Intel Xeon).", "HSE06 single point, 4 runs (163 atoms): 756 to 891 s each on 16 vCPUs (AMD EPYC)."]}